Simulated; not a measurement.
{"formula": "La12Ru3In2", "space_group": "I4/mmm", "property": "relaxed structure and formation energy", "method": {"name": "r²SCAN", "program": "dft", "known_error": "On alloys and other crystals with few anions or none in our tests, it missed measured formation enthalpies by 0.05 eV per atom and volumes by 1.5% on average. Its competing phases and elements may have used any of our builds. Put on one zero, their energies agreed within 0.13 meV per atom in nine of ten, but about one magnetic run in fifty ended in another state."}, "notes": ["The hull is built from a list of measured and predicted phases of these elements, in the same method. Most of those were relaxed by a learned potential and then loosely by DFT, which in a few left the potential's cell as it was.", "In our tests the cohesive energies of 22 transition metals missed by 0.4 eV per atom on average, and a compound carries its elements' errors in proportion.", "The states at the Fermi level are averaged over about 0.1 eV.", "A label such as La1 counts that element's sites, in the structure's order.", "The formation energy is relative to double hcp La, hcp Ru and tetragonal In.", "Our list of phases has no other structure of this formula, so none was compared."], "values": {"formation_energy_eV_per_atom": -0.297, "energy_above_hull_meV_per_atom": 81, "cohesive_energy_eV_per_atom": 4.47, "band_gap_eV": 0.0, "states_at_fermi_level_per_eV_per_atom": 1.07, "unenhanced_sommerfeld_coefficient_mJ_per_K2_per_mol_of_atoms": 2.52, "density_g_per_cm3": 6.77, "volume_Å3_per_atom": 31.76, "magnetic_order": "none", "dimensions_of_bonding": 3, "is_polar": false, "nearest_neighbours_Å": {"La–Ru": 2.97, "La–In": 3.28}, "neighbours": {"La1": "2 Ru at 3.04 Å (62° apart), 10 La (2 at 3.68, 4 at 3.81 and 4 at 3.87 Å) and 2 In at 3.74 Å", "La2": "2 Ru at 2.97 and 3.11 Å, 2 In at 3.28 and 4.22 Å and 9 La at 3.45 to 3.99 Å", "Ru1": "8 La at 3.11 Å [cube]", "Ru2": "8 La (4 at 2.97 and 4 at 3.04 Å) and 1 Ru at 3.15 Å", "In": "12 La (4 at 3.28, 4 at 3.74 and 4 at 4.22 Å) [distorted icosahedron]"}, "lowest_mixture_of_other_formulas": [{"formula": "La4Ru", "space_group": "I4_1/amd", "share_of_atoms": 0.462, "formation_energy_eV_per_atom": -0.244, "structure_is_from": "Alexandria"}, {"formula": "La3RuIn", "space_group": "P6_3/mmc", "share_of_atoms": 0.336, "formation_energy_eV_per_atom": -0.502, "structure_is_from": "OQMD"}, {"formula": "La8RuIn3", "space_group": "P6_3mc", "share_of_atoms": 0.202, "formation_energy_eV_per_atom": -0.482, "structure_is_by_analogy": true}], "energy_above_that_mixture_meV_per_atom": 81}, "structure": {"cell": {"a": 10.185, "c": 10.411}, "sites": [["La", "8h", 0.3194, 0.3194, 0], ["La", "16n", 0, 0.2394, 0.185], ["Ru", "2a", 0, 0, 0], ["Ru", "4e", 0, 0, 0.3488], ["In", "4c", 0, 0.5, 0]], "relaxed_in": "r²SCAN", "before_relaxation": {"source": "a guess, made by putting other elements into a known structure and scaling its cell", "space_group": "I4/mmm", "cell": {"a": 10.373, "c": 10.153}, "sites": [["La", "8h", 0.3095, 0.3095, 0], ["La", "16n", 0, 0.2386, 0.189], ["Ru", "2a", 0, 0, 0], ["Ru", "4e", 0, 0, 0.377], ["In", "4c", 0, 0.5, 0]]}}, "notes_on_the_results": {"notes": ["DFT reaches this structure both by itself and after a learned potential has taken the relaxation's first steps. No distortion of lower symmetry was looked for, except any that an order of spins or orbitals brings, so the crystal may be unstable against one.", "No lower state came from starting with parallel or opposed spins."]}, "run_times": {"relaxation_and_ground_state": ["The learned potential PET-MAD, first guess at the structure, which DFT may not use (17 atoms): 12 s on 4 vCPUs (AMD EPYC).", "r²SCAN single point, 14 runs (17 atoms): from 12 s (4×4×4 k-mesh, light settings) to 2.0 min (4×4×4 k-mesh, spin-polarised, light settings) on 4 vCPUs, summing to 13 min.", "r²SCAN single point, 6 runs: from 11 s (17 atoms, 192 k-points) to 41 s (34 atoms, 32 k-points, spin-polarised, light settings) on 16 vCPUs, summing to 2.8 min.", "r²SCAN relaxation (17 atoms, 72 k-points, 6 steps): 13 s on 16 vCPUs (AMD EPYC).", "r²SCAN relaxation (17 atoms, 3×3×3 k-mesh, 7 steps): 51 s on 4 vCPUs (Intel Xeon).", "r²SCAN single point with band energies (17 atoms, 96 k-points, bands at 59 k-points): 17 s on 16 vCPUs (AMD EPYC).", "Together these used 1.8 vCPU-hours."]}}